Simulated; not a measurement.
{"formula": "Na2CuH3", "space_group": "Cmce", "property": "point defect", "of": {"defect": "Li on Na's site", "site": ["Na", "8f", 0, 0.1508, 0.5708]}, "method": {"name": "r²SCAN supercell at one k-point, searched from several starting structures in PBEsol, corrected for its size, and set against HSE06's band edges", "program": "VASP 6.6.1, with our DFT code for the band edges and the permittivity, and pydefect 0.10.1 for the correction"}, "notes": ["An electron that might trap itself beside it wasn't sought. This Li has no valence electron left to give once the defect's charge is 0, so at +2 the further holes are on the host's atoms. Only the nearest neighbours are listed, so longer bonds may be left out.", "The remaining notes are on the crystal's structure and ground state.", "The gap in r²SCAN is typically 20 to 30% too narrow, by our tests."], "caution": "Some of these results are doubtful; see the notes after them.", "values": {"stable_charges": null, "transition_levels": null, "formation_energy_with_fermi_level_at_valence_band_top_eV": null, "formation_energy_with_fermi_level_in_mid_gap_eV": null}, "structure": {"cell": {"a": 5.058, "b": 9.865, "c": 11.423}, "sites": [["Na", "8f", 0, 0.0472, 0.1527], ["Na", "8f", 0, 0.1508, 0.5708], ["Cu", "8f", 0, 0.2462, 0.3298], ["H", "8e", 0.25, 0.303, 0.25], ["H", "8f", 0, 0.0868, 0.366], ["H", "8f", 0, 0.1553, 0.9456]], "relaxed_in": "r²SCAN", "starting_structure": "a guess, made by putting other elements into another crystal's structure, and relaxing or resizing it with learned potentials"}, "ground_state": {"method": "r²SCAN", "program": "our DFT code", "energy_above_hull_meV_per_atom": 0, "magnetic_order": "none"}, "notes_on_the_results": {"notes": ["Charges from +2 to −2 were calculated, in a supercell of 96 atoms whose images lie 10.1 Å apart. There, at one mean-value k-point, away from Γ, VASP relaxed 18 defect structures with PBEsol, and then, with r²SCAN, the best at each charge that the defect held. A relaxation stops, often at its first step in the second functional, once it is predicted to gain under 4 meV more in the first or 8 meV in the second, and that gain is counted. One that runs out of steps may have up to 50 meV left. The size correction (after Kumagai and Oba) uses a static permittivity of 9.9 to 12.4 by axis. Of two sites it is on the one that is lowest at a charge of 0, by 0.04 eV in PBEsol. Its other charges were started only there, and on another site its levels may differ.", "The band edges are HSE06's, by our DFT code, 3.6 eV apart. Aligned by the mean electrostatic potential, HSE06's valence-band top lies 0.68 eV below r²SCAN's, and its conduction-band bottom 0.06 eV above r²SCAN's, whose gap is 2.90 eV with the supercell's settings. Unless it is said below, a deep level stays put while those edges move, so its depth changes by that edge's shift.", "The defect's levels aren't settled, since the search for a trapped hole found only one that has at most a quarter of its orbital on any one atom, and whose depth this method can't give.", "What follows is what came out all the same, and none of it is settled. As the Fermi level rises through the gap, the defect's charge goes from +2 to 0. (+2/0) isn't settled: at a charge of +1, its electron might trap itself in so polar a crystal, and no distortion that would trap it was calculated. Whatever that state's energy, the charges +2 and 0 cross 0.22 eV above the valence-band top and 3.42 eV below the conduction-band bottom. The charge of 0 may not be stable at all, since the state at a charge of +1 may lie lower.", "At a charge of 0, it has 7 H at 2.11 to 2.61 Å and 1 Cu at 2.72 Å, where Na had 7 H at 2.39 to 2.54 Å and 1 Cu at 2.91 Å. At a charge of +2, it has 5 H at 1.97 to 2.42 Å, where Na had 7 H at 2.39 to 2.54 Å and 1 Cu at 2.91 Å (of which 1 Cu is now 4.28 Å away and 2 H are now 2.75 Å away), and lies 0.7 Å off the site, and one H atom has moved 2.6 Å off its site, and two H have formed a bond of 0.76 Å.", "Formation energy, not settled: 0.32 eV with the Fermi level in mid-gap (−0.13 eV at the valence-band top and 0.32 eV at the conduction-band bottom), with chemical potentials, counted from the elements at 0 K, of −0.74 eV for Li and −0.38 eV for Na, in equilibrium with elemental Cu, solid NaH from the Materials Project and solid LiH from the Materials Project. By these energies the crystal can't form from H₂ at 1000 K and 1 bar (−0.71 eV for H), so the growth that needs the least of that gas is taken, whether or not it is the best. Where the energy is below zero, the defect would form until it had moved the Fermi level.", "These further numbers aren't settled. At a charge of +1 the search for a trapped hole found one that is bound by 0.19 eV, but only 24% of it lies on its leading atom. The distortion that traps the hole costs 0.42 eV, so that its light would peak at 3.04 eV. With a calculated band mass of 0.84 free-electron masses, a hydrogen-like model would bind the electron at a charge of +1 by roughly 0.39 eV, though it doesn't hold for so tight an orbit.", "The remaining notes are on the crystal's structure and ground state.", "Learned potentials relaxed some other structures of this formula and put them higher, and DFT didn't calculate them, so one may still be lower."], "on_the_method": {"known_error": "This sort of defect wasn't checked systematically, but donors' levels deeper than 0.1 eV were 0.4 eV from measured ones on average, and anion vacancies' 0.6 eV; formation energies were 0.5 eV off for Schottky and Frenkel pairs, nearly all in halides, and a like calculation of neutral oxygen vacancies was 0.8 eV off."}}, "run_times": {"this_property": ["Our DFT code, r²SCAN single point (24 atoms, 30 k-points): 9 s on 4 vCPUs (Intel Xeon).", "Our DFT code, HSE06 single point with band energies (24 atoms, 30 k-points, bands at 2 k-points): 54 s on 16 vCPUs (AMD EPYC).", "Our DFT code, r²SCAN single point with band energies (24 atoms, 108 k-points, bands at 4 k-points): 18 s on 4 vCPUs (Intel Xeon).", "Our DFT code, r²SCAN DFPT Γ-point phonons, permittivity and Born charges with their ground state (24 atoms, 81 k-points, further k-points of its own for the field's response): 84 s on 16 vCPUs (Intel Xeon).", "pydefect, finite-size charge corrections, 16 runs: 2 to 8 s each on 4 vCPUs (AMD EPYC), summing to 39 s.", "Its runs, timed or not, include those on the perfect crystal, and any on an element, but not those behind its hull of competing phases."]}}